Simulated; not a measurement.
{"formula": "Y6Ir2O", "space_group": "P2_1/c", "property": "Mössbauer parameters", "of": {"nucleus": "193Ir"}, "method": {"name": "r²SCAN", "program": "dft", "known_error": "These runs use the DFT code's usual PAW data, as the ground state did."}, "notes": ["The hyperfine field rests on the calculated magnetic order, leaves out its orbital and dipolar parts, which can be as large, and isn't given as a value. It has hardly been tested at this nucleus, and may be several times off.", "Spin–orbit coupling is left out, which can move the gradients at and beside Ir. In our tests it moved some heavy elements' by next to nothing, and Bi's in Bi₂Se₃ by over half.", "The gradients are those of the magnetic state, whose order, uneven filling of the orbitals or slight distortion can give a site a gradient or an asymmetry that the structure's symmetry forbids."], "caution": "The crystal's structure or ground state is in some doubt; see the notes after the results.", "values": {"sites": {"Ir": {"isomer_shift_mm_per_s": 2.55, "quadrupole_splitting_mm_per_s": 3.75, "Vzz_1e21_V_per_m2": 24.0, "asymmetry": 0.27, "Vzz_axis": "at 12° to its shortest bond (to Y)", "contact_hyperfine_field_T": null}}}, "structure": {"cell": {"a": 6.406, "b": 7.088, "c": 11.202, "beta": 123.46}, "sites": [["Y", "4e", 0.1252, 0.0385, 0.2447], ["Y", "4e", 0.2386, 0.6832, 0.0627], ["Y", "4e", 0.372, 0.172, 0.0596], ["Ir", "4e", 0.2936, 0.104, 0.7548], ["O", "2a", 0, 0, 0]], "relaxed_in": "r²SCAN", "starting_structure": "a calculated one from the Alexandria database"}, "ground_state": {"method": "r²SCAN", "program": "dft", "energy_above_hull_meV_per_atom": 28, "magnetic_order": "ferromagnetic", "kind_of_order_is_decided_in_this_method": false}, "notes_on_the_results": {"notes": ["The parameters are for atoms at rest. Velocities are for the γ ray of 73 keV. The splitting has the sign of eQVzz, for the ground level's tabulated quadrupole moment Q of +751 mb (Stone, IAEA, INDC(NDS)-0833, 2021).", "At Ir the calculation gives a contact hyperfine field of +6.7 T, counted as positive along the crystal's net spin moment.", "By Löwdin's projections in the DFT code, Ir's d orbitals hold 8.13 electrons, and dxy + dx²−y² − (dxz + dyz)/2 − dz² is −0.01, with z along the axis of Vzz. These counts move charge from anions to cations, so they compare only between sites with like neighbours, and to about 0.03 electron. A positive imbalance makes Vzz more positive, but uneven p orbitals, which aren't counted, often outweigh it.", "The isomer shift is against Ir metal, from the density at the nucleus by a straight line that is fitted to the measured shifts of 7 sites. So few sites make the known error itself unsure, and five of them are complex ions, which we calculated in salts of our own choice.", "The remaining notes are on the crystal's structure and ground state.", "The magnetic order is undecided, since a rougher run with opposed spins, which are slight within the atomic spheres, ended near or below parallel spins and wasn't followed up. DFT often gives a metal weak moments that the real one lacks, so this one's may not be real."]}, "run_times": {"this_property": ["r²SCAN single point with electric field gradients (18 atoms, 448 k-points, spin-polarised): 3.1 min on 16 vCPUs (Intel Xeon).", "r²SCAN single point with electric field gradients on a coarser k-mesh as a check (18 atoms, 240 k-points, spin-polarised): 2.8 min on 16 vCPUs (Intel Xeon).", "r²SCAN single point (18 atoms, 240 k-points, spin-polarised): 2.1 min on 16 vCPUs (AMD EPYC).", "Together these used 2.1 vCPU-hours."]}}